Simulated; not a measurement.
{"film": "amorphous In–Ga–Zn oxide (In:Ga:Zn = 5:1:3)", "defect": "one added H", "method": "Plane-wave PAW DFT in VASP 6.6.1, with the potentials In_d, Ga_d_GW, Zn, O and H, at 450 eV, in a periodic amorphous cell of about 72 metal atoms, made self-consistent at the one k-point (¼, ¼, ¼). Each run begins with a rough one in PBEsol, which in a charged cell gives a BRMIX warning, as it starts from neutral atoms. Every run is a single point at a structure that r²SCAN relaxed in our DFT code, in a cell that a learned potential had quenched. A defect's structure is a minimum from a search about one site. It needn't be the lowest there, nor its charge the stable one. The cell has one defect for about 100 O, and a uniform background cancels any charge. Its O are matched to the perfect film's by the least movement, which also names any vacant site, and a distance from the defect is from the nearest of that site and its H. r²SCAN and LAK are meta-GGAs, and HSE06 is a screened hybrid. A quadrupole coupling, as NMR sees it, is C_Q = eQV_zz/h, where V_zz is the largest principal value in size of the electric field gradient at the nucleus, with the atoms at rest and no spin. η is that tensor's asymmetry, from 0 to 1, and near 1 the sign of C_Q means little. Q is 2.85783 for ²H, −25.58 for ¹⁷O, 772 for ¹¹⁵In, 107 for ⁷¹Ga and 122 for ⁶⁷Zn, in mb (Pyykkö, Mol. Phys. 116, 1328, 2018), the last good to 8%. The cores are frozen, so their polarisation is left out. The atoms described are any H, any hydroxyl's O, the nearest metal to any H on metal and, where electrons are trapped, the nearby metal or pair of metals whose spheres gain most s electrons in r²SCAN. Beside an H, those must also match the metals that hold the electrons in our DFT code. If that leaves no O or no metal, the most changed one is added, which is that within 4 Å whose 1s level the defect moves most, up or down. In, Ga and Zn count as bonded to O within 2.65, 2.35 and 2.5 Å, and to H within 2.45, 2.2 and 2.25, and H to O within 1.3.", "film's_making": "The film is modelled by 6 cubic, periodic and stoichiometric cells of 168 atoms, with no surface and no hydrogen of their own. A learned potential cooled each from a melt, at 10 K/ps from 1,900 to 700 K, at no pressure. 2 more of this film's cells were dropped for beginning to crystallise. r²SCAN relaxed the cells to zero pressure, though a cube keeps a shear stress of about 1 GPa, and aged them: it put a vacancy (neutral, and +2) or a proton at each O, or a hydride beside each metal atom, relaxed, undid that and relaxed again, and kept any form that was over 0.04 eV lower with no O–O or metal–metal bond. A wider search can still find lower ones. A sputtered or ALD film isn't made so, and its structure may differ.", "known_errors": "Against PySCF's r²SCAN with all electrons in 11 small molecules, the gradients at In, Ga and Zn were on average 10 to 12% too small with the usual potentials, and 2 to 4% with semicore ones, which free the next s and p shells. With either they were about 4% too small at O, and 3% too large at H. In four cells of amorphous InGaZnO₄, semicore potentials raised In's by 10%, Ga's by 9% and Zn's by 4%. No value here is corrected for that. In five defects' cells with the usual potentials, a cutoff of 600 eV or four k-points moved an element's in r²SCAN by under 1% on average. No larger cell was tried, and no second code has repeated a film.", "lab_check": "Against seven measured couplings of Zn, Ga and O in crystalline oxides and hydroxides, r²SCAN's median miss was 20%, which misses our bar of 15%, LAK's 20% and HSE06's 18%. r²SCAN's were 20 to 26% too small at three Ga, 43% at the one Zn, and up to 17% too large at three O. With semicore potentials, which we tried afterwards, its median miss was 18%. We found none at In or H, or in a film.", "series": "Quadrupole couplings: added H atoms in amorphous In–Ga–Zn oxide (In:Ga:Zn = 5:1:3)", "cell": {"name": "cell 5, site 160", "atoms_with_no_defect": "In40 Ga8 Zn24 O96", "side_Å": 12.97, "film's_density_g/cm³": 6.31}, "charge": "−1", "hydrogen_is": "a hydroxyl", "atoms_within_4_Å_of_the_defect_or_described_below,_by_their_numbers_in_this_cell,_xyz_in_Å": "H 168: 0.00 0.00 0.00; O 112: 0.00 0.97 0.12; O 152: -0.16 -1.61 -0.82; Zn 63: 1.09 1.54 1.76; Ga 43: -1.85 -1.11 -1.49; In 14: 0.14 1.66 -2.02; Zn 49: -1.74 1.90 0.62; O 126: 1.86 0.43 -1.88; Ga 41: 1.56 -1.38 -1.75; O 160: -1.80 0.68 -1.95; O 108: -2.68 0.34 1.26; O 129: 0.36 0.12 3.00; In 8: -1.56 -0.89 2.50; O 145: -0.20 -2.42 2.04; O 137: -0.48 2.84 1.86; O 147: 2.86 -1.53 1.42; In 2: -0.71 -3.50 0.04; O 111: -3.14 -1.91 -0.39; In 12: 1.71 -1.51 3.08; O 132: -0.29 3.73 -1.17; In 6: 3.20 2.49 0.28", "about_this_form": ["In r²SCAN this form's highest filled level lies over the conduction edge or within 0.3 eV of it, so in a larger cell the band may take its electrons.", "Its H is bonded as at charge +1, and metals nearby trap the two further electrons. Except in Ga-rich films with no In, such forms nearly always lie over their site's form at +1 in HSE06, even with the Fermi level at the conduction edge.", "The film doesn't go back once this defect is undone, so its changes include a lasting rearrangement."], "nuclei": [{"nucleus": "²H of atom 168", "is": "a hydroxyl's H", "neighbours_(and_how_many_O_each_metal_has)": "nearest O at 0.978 and 1.81 Å; its O has Zn at 2.04 Å (4 O), Zn at 2.04 Å (4 O), In at 2.26 Å (6 O)", "C_Q_MHz": {"r²SCAN": 0.248, "LAK": 0.247, "HSE06": 0.25}, "η": {"r²SCAN": 0.03, "LAK": 0.03, "HSE06": 0.03}}, {"nucleus": "¹⁷O of atom 112", "is": "a hydroxyl's O", "neighbours_(and_how_many_O_each_metal_has)": "Zn at 2.04 Å (4 O), Zn at 2.04 Å (4 O), In at 2.26 Å (6 O); H at 0.978 Å", "from_the_defect_Å": 0.98, "in_the_perfect_film": "Zn at 1.93 Å (4 O), Zn at 2.08 Å (5 O), In at 2.09 Å (5 O), In at 2.26 Å (6 O)", "moved_from_there_Å": 1.91, "in_the_perfect_film_in_r²SCAN": {"C_Q_MHz": 2.59, "η": 0.75}, "C_Q_MHz": {"r²SCAN": -5.56, "LAK": -5.87, "HSE06": -5.63}, "η": {"r²SCAN": 0.5, "LAK": 0.44, "HSE06": 0.5}}, {"nucleus": "¹¹⁵In of atom 6", "is": "a metal with a share of the trapped electrons", "neighbours": "O at 2.19, 2.20 and 2.21 Å; nearest metal Zn at 2.75 Å", "from_the_defect_Å": 4.07, "in_the_perfect_film": "O at 2.09, 2.12, 2.14, 2.20 and 2.21 Å; nearest metal Zn at 3.18 Å", "moved_from_there_Å": 1.35, "s_electrons_gained_in_r²SCAN": 0.24, "in_the_perfect_film_in_r²SCAN": {"C_Q_MHz": 232, "η": 0.61}, "C_Q_MHz": {"r²SCAN": -364, "LAK": -377, "HSE06": -389}, "η": {"r²SCAN": 0.4, "LAK": 0.37, "HSE06": 0.37}}], "other_atoms_within_4_Å": {"columns": "the atom (and its neighbours), its distance from the defect in Å, C_Q in MHz in the perfect film in r²SCAN, the same here in r²SCAN, LAK and HSE06, and η here in r²SCAN", "rows": ["O 152 (InGa2) 1.82 5.31 4.85 4.59 5.02 0.66", "Zn 63 (4 O) 2.58 -22.3 14.3 15.0 15.0 0.49", "Ga 43 (4 O) 2.62 -9.8 10.1 10.1 10.6 0.06", "In 14 (6 O) 2.62 140 160 159 169 0.89", "Zn 49 (4 O) 2.65 37.4 24.2 24.7 24.5 0.26", "O 126 (In2Ga) 2.68 4.33 5.08 4.80 5.28 0.92", "Ga 41 (4 O) 2.71 -13.2 -21.0 -21.1 -22.1 0.82", "O 160 (In3Ga, was In2GaZn) 2.74 3.41 4.06 3.88 4.17 0.81", "O 108 (InGaZn) 2.99 5.17 5.09 4.67 5.33 0.67", "O 129 (In3Zn) 3.02 2.26 2.09 1.95 2.22 0.52", "In 8 (5 O) 3.08 -175 -168 -165 -180 0.63", "O 145 (In3Zn) 3.17 1.84 2.28 2.08 2.42 0.53", "O 137 (GaZn3) 3.43 -2.82 3.11 3.00 3.16 0.53", "O 147 (In3) 3.54 4.07 4.61 4.22 4.92 0.23", "In 2 (5 O) 3.57 -248 -222 -221 -236 0.97", "O 111 (Ga2Zn) 3.70 3.38 3.32 3.16 3.42 0.61", "In 12 (5 O) 3.83 245 257 256 271 0.18", "O 132 (InZn3) 3.92 2.76 3.10 2.92 3.19 0.34"]}, "run_times": ["r²SCAN ground state, with core levels and field gradients, in VASP, 2 runs (168 to 169 atoms): 677 to 848 s each on 16 vCPUs (AMD EPYC, Intel Xeon).", "LAK ground state, with core levels and field gradients, in VASP (169 atoms): 646 s on 16 vCPUs (AMD EPYC).", "HSE06 ground state, with core levels and field gradients, in VASP (169 atoms): 2,201 s on 16 vCPUs (Intel Xeon)."]}